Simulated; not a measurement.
{"formula": "Y2Ru2Al", "space_group": "C2/c", "property": "plasma frequency and Fermi velocity", "method": {"name": "r²SCAN", "program": "The DFT code and BoltzTraP2 26.3.1", "known_error": "In our tests on 28 metals, its plasma frequencies missed the measured ones by 13% in the median and were mostly too high, most of all in the magnets Fe and FeSn, at 1.7 and 2.6 times the measured."}, "notes": ["BoltzTraP2 interpolated the bands from 846 irreducible k-points. The sums over the Fermi surface are at 300 K, without spin–orbit coupling. The plasma frequency is Drude's, unscreened. All electrons are taken to have one mean free path λ, which isn't calculated. Correlations that make electrons heavier are left out."], "values": {"plasma_frequency_eV": 2.74, "rms_fermi_velocity_1e5_m_per_s": 3.03, "resistivity_times_mean_free_path_1e-16_ohm_m2": 21.0, "lowest_plasma_frequency_eV": 2.45, "highest_plasma_frequency_eV": 2.94, "resistivity_times_mean_free_path_along_best_axis_1e-16_ohm_m2": 18.5, "resistivity_times_mean_free_path_along_worst_axis_1e-16_ohm_m2": 25.6}, "structure": {"cell": {"a": 9.961, "b": 5.504, "c": 7.648, "beta": 105.01}, "sites": [["Y", "8f", 0.1449, 0.1465, 0.1442], ["Ru", "8f", 0.1389, 0.3483, 0.5144], ["Al", "4e", 0, 0.611, 0.25]], "relaxed_in": "r²SCAN", "starting_structure": "a calculated one from the Alexandria database"}, "ground_state": {"method": "r²SCAN", "program": "dft", "energy_above_hull_meV_per_atom": 6, "magnetic_order": "none"}, "notes_on_the_results": {"notes": ["The plasma frequency is 2.94 eV at 9° from [10−1], 2.80 along b and 2.45 at 23° from the normal to the ab plane, with a root mean square of 2.74. On their own k-mesh, these sums have 0.64 states per eV and atom at the Fermi level.", "The resistivity times λ is 18.5 × 10⁻¹⁶ Ω m² at 18° from a, 20.2 along b and 25.6 at 18° from the normal to the ab plane, with a harmonic mean of 21.0.", "The remaining notes are on the crystal's structure and ground state.", "The crystal lies 6 meV per atom above another structure of this formula, one from OQMD in space group Immm."]}, "run_times": {"this_property": ["r²SCAN single point with band energies, 5 runs (10 atoms, 240 k-points): from 9 s (bands at 113 k-points) to 23 s (bands at 846 k-points) on 16 vCPUs (AMD EPYC), summing to 79 s.", "BoltzTraP2, band interpolation and Boltzmann transport, 3 runs (10 atoms, 8 bands): from 3 s (113 irreducible k-points) to 5 s (846 irreducible k-points) on 4 vCPUs (AMD EPYC), summing to 11 s.", "Together these used 22 vCPU-minutes."]}}